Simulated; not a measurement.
{"formula": "HfZrGa", "space_group": "Fmmm", "property": "phonon spectrum", "method": {"name": "harmonic phonons by finite displacements in r²SCAN", "program": "The DFT code for the forces and phonopy 4.13 for the interpolation, with our own scripts for the force constants and sums", "known_error": "In our tests on crystals that r²SCAN makes metals without moments, the entropy at 298 K was typically 2% from the measured one and at worst 13% too low (13 crystals), the highest optical frequency at Γ, without any longitudinal shift, typically 4% and at worst 14% (14), and the zone's boundary wasn't tested."}, "notes": ["The force constants are from frozen waves at 5 distinct wavevectors, on a superlattice that is at least 10 Å across.", "The electrons are smeared by 0.15 eV, which weakens any anomaly that comes from the Fermi surface.", "The sums over the modes are given whether or not the crystal survives to each temperature, and leave out anharmonicity, thermal expansion and the electrons' part.", "The k-points can move a metal's low modes far: in our tests a denser mesh raised one by half in one metal, and made a large imaginary one real in another.", "An instability that the Fermi surface causes between the calculated wavevectors could be missed, as could a weak one to a uniform strain.", "The Debye temperature is that of a Debye spectrum with the same mean frequency, and can lie far from the usual one, which rests on the sound waves.", "The dispersion's lines are in the reciprocal axes of the conventional cell, and run from Γ up to the wave that doubles the primitive cell. A point with * is interpolated, which is least sure for the lowest branches, and can make a real mode imaginary.", "Wavevectors q are in the reciprocal axes of the conventional cell.", "The values leave out spin–orbit coupling."], "values": {"has_imaginary_modes": false, "highest_frequency_cm-1": 230, "optical_frequencies_at_gamma_cm-1": [87, 87, 93, 95, 105, 105, 126, 147, 167, 167, 189, 190, 212, 224, 230], "frequencies_at_zone_boundary_cm-1": {"q = (0, 0, 1)": [60, 71, 83, 88, 100, 108, 112, 115, 126, 144, 157, 166, 174, 174, 191, 192, 216, 220], "q = (0, 1, 0)": [63, 74, 79, 97, 102, 103, 117, 120, 126, 129, 138, 147, 167, 183, 186, 192, 226, 227], "q = (1/2, 1/2, 1/2)": [73, 80, 81, 104, 113, 113, 117, 120, 125, 151, 156, 164, 188, 189, 198, 201, 212, 216], "q = (1, 0, 0)": [79, 95, 98, 98, 100, 123, 131, 140, 143, 151, 161, 165, 176, 183, 184, 197, 204, 208]}, "dispersion_cm-1": {"(ζ, 0, 0)": {"ζ = 0": [0, 0, 0, 87, 87, 93, 95, 105, 105, 126, 147, 167, 167, 189, 190, 212, 224, 230], "ζ = 1/4*": [48, 49, 64, 92, 93, 96, 103, 113, 116, 130, 150, 165, 176, 192, 195, 209, 221, 226], "ζ = 1/2*": [77, 89, 96, 98, 103, 105, 115, 126, 133, 135, 156, 166, 191, 191, 199, 206, 214, 214], "ζ = 3/4*": [79, 96, 99, 99, 111, 120, 126, 132, 144, 145, 156, 165, 183, 190, 194, 202, 204, 208], "ζ = 1": [79, 95, 98, 98, 100, 123, 131, 140, 143, 151, 161, 165, 176, 183, 184, 197, 204, 208]}, "(0, ζ, 0)": {"ζ = 0": [0, 0, 0, 87, 87, 93, 95, 105, 105, 126, 147, 167, 167, 189, 190, 212, 224, 230], "ζ = 1/4*": [20, 28, 36, 89, 89, 94, 95, 105, 109, 126, 147, 166, 167, 189, 189, 209, 224, 230], "ζ = 1/2*": [39, 53, 70, 86, 95, 97, 103, 105, 118, 125, 144, 161, 167, 187, 190, 202, 225, 229], "ζ = 3/4*": [55, 72, 79, 97, 100, 101, 104, 114, 123, 130, 141, 152, 167, 184, 191, 191, 225, 227], "ζ = 1": [63, 74, 79, 97, 102, 103, 117, 120, 126, 129, 138, 147, 167, 183, 186, 192, 226, 227]}, "(0, 0, ζ)": {"ζ = 0": [0, 0, 0, 87, 87, 93, 95, 105, 105, 126, 147, 167, 167, 189, 190, 212, 224, 230], "ζ = 1/4*": [23, 27, 36, 87, 89, 97, 99, 104, 108, 126, 150, 166, 168, 187, 190, 212, 221, 229], "ζ = 1/2*": [43, 50, 66, 88, 89, 103, 104, 113, 115, 124, 156, 163, 168, 182, 190, 213, 213, 227], "ζ = 3/4*": [55, 66, 85, 88, 88, 107, 112, 117, 123, 135, 160, 163, 170, 177, 191, 201, 214, 223], "ζ = 1": [60, 71, 83, 88, 100, 108, 112, 115, 126, 144, 157, 166, 174, 174, 191, 192, 216, 220]}}, "density_of_states": {"bin_width_cm-1": 20, "percent_of_modes": [0, 1, 2, 7, 12, 19, 11, 11, 7, 15, 11, 3]}, "mean_frequency_cm-1": 141, "mean_frequency_by_element_cm-1": {"Hf": 105, "Zr": 145, "Ga": 174}, "debye_temperature_of_the_mean_frequency_K": 271, "widest_gap_cm-1": 0, "zero_point_energy_meV_per_atom": 26.3, "vibrational_free_energy_meV_per_atom": {"50 K": 26, "100 K": 21, "200 K": 0, "298 K": -33, "600 K": -177, "1000 K": -428}, "vibrational_entropy_J_per_K_mol_atoms": {"50 K": 3.8, "100 K": 13.1, "200 K": 27.3, "298 K": 36.7, "600 K": 53.7, "1000 K": 66.4}, "isochoric_heat_capacity_J_per_K_mol_atoms": {"50 K": 8.6, "100 K": 17.7, "200 K": 22.7, "298 K": 23.9, "600 K": 24.7, "1000 K": 24.8}, "isochoric_specific_heat_at_298_K_J_per_g_K": 0.211, "mean_on_site_force_constant_N_per_m": {"Hf": 128, "Zr": 121, "Ga": 133}, "rms_displacement_along_one_axis_at_298_K_Å": {"Hf": 0.072, "Zr": 0.074, "Ga": 0.074}, "rms_displacement_along_one_axis_at_0_K_Å": {"Hf": 0.032, "Zr": 0.037, "Ga": 0.039}, "rms_displacement_by_axis_at_298_K_Å": {"Hf": {"a": 0.073, "b": 0.068, "c": 0.075}, "Zr": {"a": 0.075, "b": 0.077, "c": 0.068}, "Ga": {"a": 0.072, "b": 0.074, "c": 0.076}}}, "structure": {"cell": {"a": 5.378, "b": 9.338, "c": 9.521}, "sites": [["Hf", "8i", 0, 0, 0.1559], ["Zr", "8h", 0, 0.348, 0], ["Ga", "8f", 0.25, 0.25, 0.25]], "relaxed_in": "r²SCAN", "starting_structure": "a calculated one from the Alexandria database"}, "ground_state": {"method": "r²SCAN", "program": "dft", "energy_above_hull_meV_per_atom": 3, "magnetic_order": "none"}, "notes_on_the_results": {"notes": ["The zone's boundary is listed only where a wave doubles the cell. The softest mode there has 73% of its kinetic energy on Hf and 27% on Ga, and moves the atoms mostly along b.", "The spectrum has no gap wider than 6 cm⁻¹."]}, "run_times": {"this_property": ["r²SCAN single point (6 atoms, 768 k-points): 19 s on 4 vCPUs (AMD EPYC).", "r²SCAN single point, 24 runs: from 21 s (6 atoms, 768 k-points) to 95 s (12 atoms, 384 k-points) on 16 vCPUs, summing to 19 min.", "phonopy, phonon spectrum and thermal properties from given force constants (6 atoms): 2 s on 4 vCPUs (AMD EPYC).", "phonopy, phonon density of states from given force constants (6 atoms): 2 s on 4 vCPUs (AMD EPYC).", "phonopy, phonon dispersion from given force constants (6 atoms): 1 s on 4 vCPUs (AMD EPYC).", "Together these used 5.0 vCPU-hours."]}}